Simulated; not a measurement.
{"material": "NiAl on c-BN(001)", "family": "contacts to nitride semiconductors", "design": {"semiconductor": "c-BN", "face": "(001)", "contact": "NiAl"}, "name": "NiAl on c-BN(001)", "semiconductor": "c-BN", "semiconductor_face": "(001)", "contact": "NiAl", "contact_structure": "CsCl type", "contact_space_group": "Pm-3m", "spin": "none, so any magnetic order is left out", "terminating_element": null, "segregated_element": null, "method": "Periodic cells of alternating semiconductor and contact, each with two interfaces and its own orientation of the contact, which takes the strain. The learned potential PET-MAD chose each cell's endings and arrangement. Our DFT code then relaxed all but the semiconductor's middle in r²SCAN (PAW, 480 eV). A barrier joins r²SCAN's Fermi level to the bulk's HSE06 band edges through the electrostatic potential in that middle, with spin–orbit coupling in the valence edge. It and the interface energy are means of the cell's two interfaces. The interface energy is against the bulk semiconductor and the strained contact, whose strain energy is the learned potential's, at the chemical potentials given, which are in the middle of any range that is left free, and against the pure element for any added atoms. That with no reservoir has each cell at the potentials that favour it least, of those that the two crystals allow. A relaxation has settled once its forces are under 0.12 eV/Å and the next step promises under 0.03 eV, or once they are under 0.35 eV/Å and two steps have gained under 0.03 eV.", "check_against_measurements": {"summary": "This method failed its comparison with measurements on such contacts. Against published electron barriers of 13 contacts on GaN and AlN, it was 1.16 eV off (root mean square), though studies of n-type and p-type layers differ by more than that among themselves. Within one study, the difference between two contacts was 1.00 eV off, which is worse than the 0.42 eV of predicting none. AlGaN₂, BN, most compounds and interface energies are unchecked. That comparison came before the search was made to favour stoichiometric faces, and a rerun of most of its cases was still worse than predicting none. The calculated gaps of GaN and AlN are 3.15 and 5.61 eV, against a measured 3.43 (Liu et al., MRS Proceedings) and 6.02 (Physical Review B 82, 075208, 2010). So these values are this method's, and aren't known to be a real contact's.", "properties": {}}, "notes": ["with one cell, the barrier is that of the arrangement found, and another search could give a different one", "every interface is clean and at 0 K; the search lets the outer 3 to 4 Å of each crystal mix, which for a reactive metal can take up most or all of the contact, as that may be only 11 Å thick", "the search is short and can miss the lowest arrangement, and the barriers have no image lowering or band bending", "the k-mesh is shifted to leave out the zone's centre, so states at a band's very edge aren't sampled; a negative barrier means that the Fermi level lies in the band, and its size is rough", "VASP supplied the band edges' small steps from the k-mesh to the true extrema, and the spin–orbit shift", "in choosing the cells, any more or less N than a stoichiometric face has was priced at whichever end of the semiconductor's range of chemical potentials favours it least"], "electron_barrier_eV": 2.72, "hole_barrier_eV": 3.06, "hse06_band_gap_eV": 5.78, "interface_energy_J_per_m2": 3.79, "interface_energy_with_no_reservoir_J_per_m2": 4.78, "values_are": "means over the cells", "cells_without_a_result": 0, "barrier_standard_error_eV": 0.27, "barrier_standard_error_is": "from the 0.27 eV by which such a contact's cells usually scatter", "chemical_potentials_against_the_elements_eV": {"B": -1.32, "N": -1.32, "Ni": -0.68, "Al": -0.68}, "cells": [{"contact_face": "(100)", "contact_strains_percent": [-0.2, -0.2], "area_angstrom2": 32.6, "formula": "Al20B57N58Ni16", "electron_barrier_eV": 2.72, "hole_barrier_eV": 3.06, "interface_energy_J_per_m2": 3.79, "k_mesh": [6, 6, 1], "largest_force_eV_per_angstrom": 0.346, "relaxation_settled": true, "thickest_mixed_layer_angstrom": 0.0, "contact_atoms": 36, "contact_atoms_over_3.6_angstrom_from_the_semiconductors": 20, "structure_from_the_learned_potential": {"lattice_angstrom": [[2.555, 5.11, 0.0], [-5.11, 2.555, 0.0], [-0.444, 1.796, 34.598]], "species": ["Al", "Al", "Al", "Al", "Ni", "Ni", "Ni", "Ni", "Al", "Al", "Al", "Al", "N", "B", "N", "N", "N", "B", "B", "B", "B", "B", "N", "N", "N", "N", "N", "B", "B", "B", "B", "B", "N", "N", "N", "N", "N", "B", "B", "B", "B", "B", "N", "N", "N", "N", "N", "B", "B", "B", "B", "B", "N", "N", "N", "N", "N", "B", "B", "B", "B", "B", "N", "N", "N", "N", "N", "B", "B", "B", "B", "B", "N", "N", "N", "N", "N", "B", "B", "B", "B", "B", "N", "N", "N", "N", "N", "B", "B", "B", "B", "B", "N", "N", "N", "N", "N", "B", "B", "B", "B", "B", "N", "N", "N", "N", "N", "B", "B", "B", "B", "B", "N", "N", "N", "N", "N", "B", "B", "B", "B", "B", "N", "N", "N", "B", "N", "Al", "Al", "Al", "Al", "Ni", "Ni", "Ni", "Ni", "Al", "Al", "Al", "Al", "Ni", "Ni", "Ni", "Ni", "Al", "Al", "Al", "Al", "Ni", "Ni", "Ni", "Ni"], "cartesian_positions_angstrom": [[0.468, 1.254, -14.471], [1.747, 3.792, -14.451], [-2.046, 2.528, -14.429], [-0.802, 5.05, -14.422], [-1.42, 6.985, -13.063], [-2.733, 4.427, -13.034], [1.089, 5.704, -13.015], [-0.136, 3.172, -12.887], [0.429, 1.167, -11.699], [1.797, 3.806, -11.585], [-2.177, 2.503, -11.475], [-0.868, 5.245, -11.35], [-1.35, 3.751, -10.286], [0.053, 3.102, -10.266], [-2.547, 1.265, -9.988], [-2.475, 6.331, -9.956], [0.046, 1.545, -9.883], [1.362, 3.74, -9.167], [-1.263, 6.413, -9.137], [-1.33, 1.252, -9.091], [-1.291, 3.831, -8.867], [-4.107, 3.869, -8.81], [1.269, 5.082, -8.187], [-3.828, 2.579, -8.153], [-1.264, 5.107, -8.12], [-1.299, 2.549, -8.095], [-3.784, 5.088, -8.091], [2.512, 5.095, -7.231], [0.015, 5.106, -7.232], [-2.57, 2.558, -7.193], [-2.54, 5.106, -7.183], [-0.013, 2.552, -7.17], [-0.016, 6.384, -6.321], [-0.014, 1.26, -6.314], [-2.554, 6.392, -6.318], [0.006, 3.83, -6.316], [-2.556, 3.825, -6.294], [-1.282, 6.387, -5.403], [-1.292, 1.274, -5.408], [1.275, 3.833, -5.403], [-3.838, 3.827, -5.399], [-1.276, 3.834, -5.398], [1.275, 5.109, -4.511], [-1.276, 2.552, -4.512], [-3.829, 2.551, -4.507], [-1.276, 5.109, -4.508], [1.274, 2.552, -4.512], [0.002, 5.111, -3.602], [-2.552, 2.555, -3.602], [-2.556, 5.11, -3.605], [-0.001, 0.001, -3.606], [-0.0, 2.555, -3.603], [0.0, 6.387, -2.71], [-2.555, 3.832, -2.71], [-2.555, 6.387, -2.71], [0.0, 1.278, -2.71], [0.0, 3.832, -2.71], [1.278, 3.832, -1.807], [-1.278, 1.278, -1.807], [-1.278, 3.832, -1.807], [-1.278, 6.387, -1.807], [-3.832, 3.832, -1.807], [1.278, 5.11, -0.903], [-1.278, 2.555, -0.903], [-1.278, 5.11, -0.903], [-3.832, 2.555, -0.903], [-3.832, 5.11, -0.903], [-2.555, 5.11, 0.0], [0.0, 0.0, 0.0], [0.0, 2.555, 0.0], [0.0, 5.11, 0.0], [-2.555, 2.555, 0.0], [-2.555, 6.387, 0.903], [0.0, 1.278, 0.903], [0.0, 3.832, 0.903], [0.0, 6.387, 0.903], [-2.555, 3.832, 0.903], [-1.278, 3.832, 1.807], [-1.278, 6.387, 1.807], [-3.832, 3.832, 1.807], [1.278, 3.832, 1.807], [-1.278, 1.278, 1.807], [-1.278, 5.11, 2.71], [-3.832, 2.555, 2.71], [-3.832, 5.11, 2.71], [1.278, 5.11, 2.71], [-1.278, 2.555, 2.71], [0.001, 2.555, 3.603], [0.001, 5.108, 3.602], [-2.554, 2.557, 3.603], [-2.555, 5.11, 3.602], [0.001, -0.003, 3.604], [0.002, 6.386, 4.503], [0.0, 1.277, 4.503], [-2.561, 3.834, 4.505], [0.004, 3.833, 4.507], [-2.552, 6.383, 4.505], [-1.28, 3.834, 5.386], [1.284, 3.826, 5.397], [-1.273, 1.278, 5.392], [-3.836, 3.836, 5.4], [-1.276, 6.388, 5.393], [-1.276, 2.559, 6.288], [1.291, 5.101, 6.306], [-3.828, 5.107, 6.313], [-1.28, 5.117, 6.303], [-3.836, 2.558, 6.307], [-0.002, 5.098, 7.162], [-2.554, 2.574, 7.178], [-0.004, 2.541, 7.183], [-2.55, 5.134, 7.228], [-2.538, 7.632, 7.224], [0.004, 3.813, 8.084], [-2.542, 1.328, 8.084], [-2.552, 3.85, 8.113], [-0.022, 1.29, 8.146], [-2.534, 6.39, 8.179], [-1.314, 1.018, 8.799], [-1.274, 3.82, 8.862], [1.301, 3.783, 9.092], [-3.86, 3.848, 9.131], [-1.194, 6.473, 9.167], [1.011, 5.168, 9.87], [-3.778, 2.636, 9.951], [1.287, 2.561, 9.984], [-0.544, 5.174, 10.259], [-1.193, 3.774, 10.282], [-2.694, 4.239, 11.339], [0.049, 2.94, 11.468], [-1.253, 6.906, 11.58], [1.387, 5.544, 11.692], [-0.617, 4.978, 12.88], [-3.15, 6.202, 13.009], [-1.875, 2.38, 13.03], [-4.433, 3.695, 13.057], [-2.495, 4.31, 14.415], [0.026, 3.067, 14.422], [-1.24, 6.859, 14.445], [1.299, 5.58, 14.464], [-0.605, 4.954, 15.878], [-3.16, 6.222, 15.864], [-1.877, 2.401, 15.872], [-4.432, 3.684, 15.86], [-1.244, 6.873, 17.295], [1.319, 5.593, 17.296], [-2.52, 4.313, 17.296], [0.036, 3.035, 17.296], [-0.601, 4.956, 18.714], [-3.155, 6.228, 18.718], [-1.889, 2.398, 18.726], [-4.429, 3.672, 18.73]]}, "structure_relaxed_in_r2scan": {"lattice_angstrom": [[2.555, 5.11, 0.0], [-5.11, 2.555, 0.0], [-0.462, 1.787, 34.71]], "species": ["Al", "Al", "Al", "Al", "Ni", "Ni", "Ni", "Ni", "Al", "Al", "Al", "Al", "N", "B", "N", "N", "N", "B", "B", "B", "B", "B", "N", "N", "N", "N", "N", "B", "B", "B", "B", "B", "N", "N", "N", "N", "N", "B", "B", "B", "B", "B", "N", "N", "N", "N", "N", "B", "B", "B", "B", "B", "N", "N", "N", "N", "N", "B", "B", "B", "B", "B", "N", "N", "N", "N", "N", "B", "B", "B", "B", "B", "N", "N", "N", "N", "N", "B", "B", "B", "B", "B", "N", "N", "N", "N", "N", "B", "B", "B", "B", "B", "N", "N", "N", "N", "N", "B", "B", "B", "B", "B", "N", "N", "N", "N", "N", "B", "B", "B", "B", "B", "N", "N", "N", "N", "N", "B", "B", "B", "B", "B", "N", "N", "N", "B", "N", "Al", "Al", "Al", "Al", "Ni", "Ni", "Ni", "Ni", "Al", "Al", "Al", "Al", "Ni", "Ni", "Ni", "Ni", "Al", "Al", "Al", "Al", "Ni", "Ni", "Ni", "Ni"], "cartesian_positions_angstrom": [[0.482, 1.284, -14.527], [1.746, 3.795, -14.506], [-2.027, 2.537, -14.501], [-0.779, 5.053, -14.5], [-1.414, 6.978, -13.06], [-2.704, 4.434, -13.087], [1.097, 5.731, -13.074], [-0.137, 3.184, -12.919], [0.436, 1.187, -11.739], [1.809, 3.802, -11.598], [-2.201, 2.506, -11.494], [-0.809, 5.21, -11.386], [-1.402, 3.749, -10.329], [0.038, 3.146, -10.24], [-2.554, 1.267, -10.018], [-2.528, 6.351, -9.936], [0.075, 1.568, -9.907], [1.33, 3.772, -9.118], [-1.276, 6.411, -9.161], [-1.32, 1.257, -9.124], [-1.237, 3.832, -8.914], [-4.086, 3.883, -8.834], [1.274, 5.102, -8.175], [-3.834, 2.588, -8.159], [-1.255, 5.116, -8.132], [-1.307, 2.546, -8.112], [-3.788, 5.1, -8.079], [2.524, 5.09, -7.243], [0.014, 5.115, -7.251], [-2.568, 2.554, -7.219], [-2.527, 5.107, -7.206], [-0.02, 2.555, -7.192], [-0.005, 6.384, -6.33], [-0.01, 1.265, -6.324], [-2.543, 6.39, -6.323], [0.005, 3.837, -6.33], [-2.548, 3.824, -6.314], [-1.273, 6.385, -5.419], [-1.285, 1.282, -5.415], [1.278, 3.832, -5.42], [-3.832, 3.821, -5.412], [-1.271, 3.837, -5.413], [1.28, 5.112, -4.518], [-1.273, 2.561, -4.514], [-3.831, 2.546, -4.513], [-1.286, 5.111, -4.513], [1.276, 2.552, -4.52], [-0.002, 5.11, -3.616], [-2.55, 2.554, -3.613], [-2.561, 5.108, -3.613], [0.001, 0.001, -3.615], [0.002, 2.556, -3.61], [0.0, 6.387, -2.71], [-2.555, 3.832, -2.71], [-2.555, 6.387, -2.71], [0.0, 1.278, -2.71], [0.0, 3.832, -2.71], [1.278, 3.832, -1.807], [-1.278, 1.278, -1.807], [-1.278, 3.832, -1.807], [-1.278, 6.387, -1.807], [-3.832, 3.832, -1.807], [1.278, 5.11, -0.903], [-1.278, 2.555, -0.903], [-1.278, 5.11, -0.903], [-3.832, 2.555, -0.903], [-3.832, 5.11, -0.903], [-2.555, 5.11, 0.0], [0.0, 0.0, 0.0], [0.0, 2.555, 0.0], [0.0, 5.11, 0.0], [-2.555, 2.555, 0.0], [-2.555, 6.387, 0.903], [0.0, 1.278, 0.903], [0.0, 3.832, 0.903], [0.0, 6.387, 0.903], [-2.555, 3.832, 0.903], [-1.278, 3.832, 1.807], [-1.278, 6.387, 1.807], [-3.832, 3.832, 1.807], [1.278, 3.832, 1.807], [-1.278, 1.278, 1.807], [-1.278, 5.11, 2.71], [-3.832, 2.555, 2.71], [-3.832, 5.11, 2.71], [1.278, 5.11, 2.71], [-1.278, 2.555, 2.71], [0.0, 2.558, 3.614], [-0.001, 5.112, 3.61], [-2.555, 2.557, 3.612], [-2.555, 5.104, 3.616], [0.001, -0.002, 3.614], [0.003, 6.389, 4.515], [0.007, 1.278, 4.514], [-2.559, 3.828, 4.519], [-0.002, 3.838, 4.512], [-2.557, 6.384, 4.519], [-1.279, 3.833, 5.41], [1.273, 3.819, 5.417], [-1.27, 1.28, 5.409], [-3.834, 3.836, 5.421], [-1.276, 6.391, 5.418], [-1.272, 2.559, 6.309], [1.29, 5.1, 6.312], [-3.838, 5.101, 6.331], [-1.282, 5.114, 6.322], [-3.834, 2.565, 6.328], [0.004, 5.088, 7.187], [-2.547, 2.576, 7.208], [-0.008, 2.54, 7.219], [-2.565, 5.124, 7.248], [-2.544, 7.63, 7.243], [0.009, 3.802, 8.107], [-2.544, 1.316, 8.082], [-2.555, 3.853, 8.133], [-0.035, 1.275, 8.156], [-2.546, 6.381, 8.177], [-1.326, 1.021, 8.836], [-1.27, 3.872, 8.911], [1.296, 3.782, 9.116], [-3.857, 3.826, 9.152], [-1.217, 6.43, 9.117], [0.991, 5.177, 9.903], [-3.793, 2.576, 9.93], [1.296, 2.547, 10.005], [-0.588, 5.141, 10.233], [-1.189, 3.701, 10.324], [-2.649, 4.295, 11.378], [0.06, 2.902, 11.485], [-1.236, 6.908, 11.59], [1.374, 5.54, 11.732], [-0.62, 4.961, 12.918], [-3.168, 6.204, 13.067], [-1.874, 2.397, 13.074], [-4.414, 3.685, 13.05], [-2.485, 4.32, 14.489], [0.022, 3.073, 14.488], [-1.236, 6.848, 14.496], [1.285, 5.581, 14.515], [-0.6, 4.96, 15.972], [-3.164, 6.221, 15.871], [-1.88, 2.4, 15.879], [-4.431, 3.687, 15.835], [-1.254, 6.903, 17.342], [1.343, 5.606, 17.349], [-2.55, 4.306, 17.353], [0.044, 3.011, 17.351], [-0.609, 4.966, 18.722], [-3.148, 6.224, 18.818], [-1.885, 2.396, 18.829], [-4.445, 3.684, 18.863]]}}], "notes_on_the_results": {"notes": ["the search could add or remove atoms at the chemical potentials given, as if from a reservoir, and the interface energy includes what that gained; had the two crystals been their only source, with pure elements left over, the same cells would give 4.78 J/m², or less if those elements reacted in turn"]}, "run_times": ["structure search with the learned potential PET-MAD (151 atoms): 870 s on 16 vCPUs (AMD EPYC).", "r²SCAN relaxation in our DFT code (151 atoms): 117 s on 16 vCPUs (AMD EPYC).", "r²SCAN single point in our DFT code (151 atoms): 507 s on 16 vCPUs (AMD EPYC)."]}